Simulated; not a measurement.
{"formula": "Ba2Sr2P2O", "space_group": "I4/mmm", "property": "dielectric response", "method": {"name": "r²SCAN perturbation theory for the field, and r²SCAN+rVV10 finite displacements for the vibrations, at 0 K", "program": "dft", "known_error": "In our tests against measurements, in r²SCAN, electronic permittivities of main-group and closed-shell compounds were typically 4% too high (65 crystals), and static ones from 20 to 40 were 16% off (20, mostly measured at room temperature)."}, "notes": ["In our tests on crystals that have gaps under 1.5 eV and no Pb or Bi, the electronic permittivity was up to 40% off.", "The indices and the reflectance, at normal incidence, hold well below the gap and above the vibrations, and the polarisability is by Clausius and Mossotti's relation. A single permittivity is a mean over directions, and the single index and the reflectance follow from the mean electronic permittivity. The principal indices are listed lowest first, and the birefringence is their spread.", "Tensors have x along a and y in the plane of a and b, and a Born tensor is that of the atom at its site's listed position, with a row for each direction of the field.", "The listed frequencies are harmonic, at Γ and transverse, with each degenerate set given once. Stability away from Γ wasn't calculated."], "caution": "Some of these results are doubtful; see the notes after them.", "values": {"static_permittivity": 30.3, "electronic_permittivity": 6.88, "ionic_permittivity": 23.4, "refractive_index": 2.62, "principal_refractive_indices": [2.506, 2.68, 2.68], "birefringence": 0.174, "reflectance_below_the_gap": 0.201, "electronic_polarisability_Å3_per_formula_unit": 31.1, "static_permittivity_tensor": [[31.2, 0, 0], [0, 31.2, 0], [0, 0, 28.6]], "electronic_permittivity_tensor": [[7.18, 0, 0], [0, 7.18, 0], [0, 0, 6.28]], "born_charges_e": [{"site": "Ba", "mean": 2.6, "tensor": [[2.63, 0, 0], [0, 2.63, 0], [0, 0, 2.54]]}, {"site": "Sr", "mean": 2.4, "tensor": [[2.71, 0, 0], [0, 2.26, 0], [0, 0, 2.22]]}, {"site": "P", "mean": -3.47, "tensor": [[-3.56, 0, 0], [0, -3.56, 0], [0, 0, -3.3]]}, {"site": "O", "mean": -3.05, "tensor": [[-3.12, 0, 0], [0, -3.12, 0], [0, 0, -2.92]]}], "infrared_active_frequencies_cm-1": [57, 94, 129, 165, 170, 220, 351], "permittivity_that_each_adds": [5.16, 4.77, 10.0, 0.08, 2.66, 0.02, 0.74], "other_optical_frequencies_cm-1": [69, 75, 104, 140, 236], "highest_polar_longitudinal_frequency_cm-1": 387}, "structure": {"cell": {"a": 4.855, "c": 16.71}, "sites": [["Ba", "4e", 0, 0, 0.1734], ["Sr", "4c", 0, 0.5, 0], ["P", "4e", 0, 0, 0.3697], ["O", "2a", 0, 0, 0]], "relaxed_in": "r²SCAN+rVV10", "starting_structure": "a calculated one, made by putting other elements into a structure from the Materials Project or the Crystallography Open Database and relaxing it with the learned potential PET-OMat"}, "ground_state": {"method": "r²SCAN+rVV10", "program": "dft", "energy_above_hull_meV_per_atom": 0, "magnetic_order": "none"}, "notes_on_the_results": {"notes": ["The least direct gap is only 0.87 eV in r²SCAN+rVV10, whose gaps are usually too narrow, so the electronic permittivity and the figures that grow with it may be too large. In our tests r²SCAN's ε∞ was 7% above measurement in GaAs, but 29% in Cu₂O, whose band edge has d states.", "Of the 23.4 that the ions add to the mean permittivity, 10.0 comes from the vibration at 129 cm⁻¹ (kinetic energy 69% P and 29% Sr), 5.16 from that at 57 cm⁻¹ (46% Ba and 45% Sr) and 4.77 from that at 94 cm⁻¹ (38% Ba, 37% O and 18% Sr). The polar vibrations' mean frequency, weighted by what each adds and taken over inverse squares, is 91 cm⁻¹.", "The lowest optical vibration's kinetic energy is 46% Ba and 45% Sr, and the highest one's 88% O and 12% Sr.", "The structure's symmetry forbids piezoelectricity.", "The remaining notes are on the crystal's structure and ground state.", "At its size, the gap in r²SCAN+rVV10 is typically 20 to 40% too narrow, by our tests, and can be under half the real one."]}, "run_times": {"this_property": ["r²SCAN+rVV10 finite-difference Γ-point phonons with their ground state (7 atoms, 147 k-points): 38 s on 16 vCPUs (Intel Xeon).", "r²SCAN DFPT permittivity and Born charges with their ground state (7 atoms, 147 k-points, 588-point k-mesh for the density and further k-points of its own for the field's response): 28 s on 16 vCPUs (AMD EPYC).", "Together these used 18 vCPU-minutes."]}}